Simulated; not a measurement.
{"formula": "Ti4CrRh3", "space_group": "P4/mmm", "property": "magnetocrystalline anisotropy and orbital moments", "method": {"name": "r²SCAN with spin–orbit coupling, in the projected form, by second variation, summed by tetrahedra", "program": "dft", "known_error": "On 20 ferromagnetic metals in our tests, given their measured structures and orders, it had the measured easy direction for 16 and the anisotropy constant within a factor of two for 10, but another order can reverse its sign. r²SCAN has no unique form for spins that can tilt. On 60 random magnets with small cells, in the DFT code but with smearing, older PAW data and coarser k-meshes, the spin–orbit part in its multicollinear form, which we trust less, differed from the projected form's by a median of 21%, and had the other sign for 6. In the projected form, second variation came within 10% of self-consistent runs for 56 of the 58 of those that had both."}, "notes": ["The anisotropy is for 0 K, and includes the dipolar energy. We haven't tested the orbital moments against measurements.", "An element's sites are numbered as they come in the structure.", "The remaining notes are on the crystal's structure and ground state.", "r²SCAN puts the magnetic metals Cr, Fe and Co too low in energy beside many of their compounds, so one that has been made can seem unstable, most of all where that element is among its competing phases.", "r²SCAN can give a metal moments that are too large, or that the real one lacks, and can choose the wrong order."], "caution": "Some of these results are doubtful; see the notes after them.", "values": {"anisotropy_constant_MJ_per_m3": 0.0065, "anisotropy_energy_meV_per_magnetic_atom": 0.0047, "easy_axis": "c", "direction_is_clear_of_the_k_point_error": false, "spin_magnetisation_T": 0.05, "orbital_moments_μB": {"spins along c": {"Ti1": 0.0, "Cr": -0.003}, "spins along a": {"Ti1": -0.004, "Cr": -0.002}}}, "structure": {"cell": {"a": 3.085, "c": 12.2}, "sites": [["Ti", "2g", 0, 0, 0.1186], ["Ti", "2g", 0, 0, 0.3737], ["Cr", "1c", 0.5, 0.5, 0], ["Rh", "1d", 0.5, 0.5, 0.5], ["Rh", "2h", 0.5, 0.5, 0.2525]], "relaxed_in": "r²SCAN", "starting_structure": "a guess, made by putting other elements into a known structure and scaling its cell"}, "ground_state": {"method": "r²SCAN", "program": "dft", "energy_above_hull_meV_per_atom": 32, "magnetic_order": "ferromagnetic", "kind_of_order_is_decided_in_this_method": false}, "notes_on_the_results": {"notes": ["Spin–orbit coupling is added to the collinear state by second variation. In r²SCAN the spin moments within atomic spheres are Ti1 −0.32, Cr 1.24 μB. The magnetic atoms are taken to be those of Cr.", "The easy axis comes out as c. Spins at right angles to it, along a, cost 0.0047 meV per magnetic atom more, so K = 0.0065 MJ/m³, to within about 0.0150 from the k-points and how they are summed. K is too near its error, so which direction is easier isn't settled.", "In meV per magnetic atom, the energy along a less that along c is made of −0.0084 from spin–orbit coupling in second variation with smearing, +0.0217 from removing the smearing and −0.0086 from the dipolar fields between the atoms (without a sample's shape). Half the change in each element's spin–orbit energy is Ti −0.0073, Cr −0.0126, Rh +0.0084. That splits what two elements cause together equally between them, and would add up to the first part if second order were exact. Here the shares add up to −0.0114, which is far from it, so they are at best a rough guide to which element causes the anisotropy.", "Orbital moments are means over a site's atoms, projected on orthogonalised (Löwdin) atomic orbitals, in second variation, and positive where parallel to the atom's spin.", "The anisotropy field 2|K|/M would be 0.309 T and the hardness 1.71, but no field, magnetic hardness or energy product is given as a value, since K's sign isn't settled.", "The dipolar part is summed over the spin density of the run without spin–orbit coupling. It leaves out each atom's field on itself, taking an atom to be all the points that lie nearest to it. With touching spheres as the atoms, it would be −0.0084 meV per magnetic atom, in place of −0.0086.", "In its projected form, r²SCAN sees the spin density only along the direction that is being tested, so a tilt of the spins away from that direction has no exchange field.", "By the DFT code's own check, second variation's spin–orbit part may be off even in sign, through terms of higher order in the coupling or too coarse a k-mesh.", "The finest k-mesh has 3,456 points. The directions' energies are summed on it by tetrahedra, which have no smearing but converge more slowly with the k-mesh. The density, the spin and orbital moments and the elements' shares have a Gaussian smearing of 0.1 eV. The PAW data and the cutoff, of 528 eV, are the defaults of the DFT code.", "The remaining notes are on the crystal's structure and ground state.", "The magnetic order is undecided, since the lowest states are too close to rank with confidence."]}, "run_times": {"this_property": ["r²SCAN single point (8 atoms, 432 k-points, spin-polarised): 25 s on 4 vCPUs (Intel Xeon).", "NumPy and SciPy, dipolar sum over the spin density: 4 s on 4 vCPUs (Intel Xeon).", "r²SCAN single point with force-theorem magnetic anisotropy, continued from the converged state (8 atoms, 432 k-points, 3,456-point k-mesh for the non-self-consistent bands, spin-polarised): 3.7 min on 4 vCPUs (Intel Xeon).", "Together these used 17 vCPU-minutes."]}}